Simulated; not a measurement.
{"formula": "SrSnO3", "space_group": "Cmcm", "property": "point defect", "of": {"defect": "Nd on Sr's site"}, "method": {"name": "r²SCAN supercell at one k-point, searched from several starting structures in PBEsol, corrected for its size, and set against HSE06's band edges, with the 4f electrons of Nd held in the core, as many as Nd³⁺ has", "program": "VASP 6.6.1, with our DFT code for the band edges and the permittivity, and pydefect 0.10.1 for the correction", "known_error": "This sort of defect wasn't checked systematically, but donors' levels deeper than 0.1 eV were 0.4 eV from measured ones on average, and anion vacancies' 0.6 eV; any level at which the 4f shell of Nd gains or loses an electron is missing, and so is any charge that needs one; formation energies were 0.5 eV off for Schottky and Frenkel pairs, nearly all in halides, and a like calculation of neutral oxygen vacancies was 0.8 eV off."}, "notes": ["Charges from +1 to −1 were calculated, in a supercell of 50 atoms whose images lie 9.5 Å apart. There, at one mean-value k-point, away from Γ, VASP relaxed eleven defect structures with PBEsol, and then, with r²SCAN, the best at each charge that the defect held. A relaxation stops, often at its first step in the second functional, once it is predicted to gain under 4 meV more in the first or 8 meV in the second, and that gain is counted. One that runs out of steps may have up to 50 meV left. The size correction (after Kumagai and Oba) uses a static permittivity of 11.0 to 13.3 by axis.", "The remaining notes are on the crystal's structure and ground state.", "The gap in r²SCAN is typically 20 to 30% too narrow, by our tests."], "caution": "Some of these results are doubtful; see the notes after them.", "structure": {"cell": {"a": 3.187, "b": 10.78, "c": 7.706}, "sites": [["Sr", "4c", 0, 0.2562, 0.25], ["Sn", "4a", 0, 0, 0], ["O", "4c", 0, 0.9337, 0.25], ["O", "8f", 0, 0.3748, 0.5489]], "relaxed_in": "r²SCAN", "starting_structure": "a calculated one from the Alexandria database"}, "values": {"host_band_gap_eV": 4.13, "stable_charges": [1, 0], "transition_levels": [{"charges": "+1/0", "above_valence_band_eV": 4.09, "below_conduction_band_eV": 0.03, "kind": "shallow donor"}], "formation_energy_with_fermi_level_at_valence_band_top_eV": {"+1": -2.74, "0": 1.36}, "formation_energy_with_fermi_level_in_mid_gap_eV": -0.67, "growth_for_these_energies": {"favours_the_defect": "most", "chemical_potentials_from_elements_at_0_K_eV": {"Nd": -5.27, "Sr": -3.59}, "in_equilibrium_with": ["the phases into which the crystal would decompose, in its place", "elemental Sn", "solid Sr₃Sn₂O₇ from the Materials Project", "solid Sr₂Sn₃O₈ (structure by analogy)", "solid Nd₂Sn₂O₇ from the Materials Project"]}}, "ground_state": {"method": "r²SCAN", "program": "our DFT code", "energy_above_hull_meV_per_atom": 68, "magnetic_order": "none"}, "notes_on_the_results": {"notes": ["Aligned by the mean electrostatic potential, HSE06's valence-band top lies 0.84 eV below r²SCAN's, and its conduction-band bottom 0.14 eV above r²SCAN's, whose gap is 3.15 eV with the supercell's settings. These values leave out spin–orbit coupling, which hardly changes the ground state's gap. Unless it is said below, a deep level stays put while those edges move, so its depth changes by that edge's shift.", "The level (+1/0) is shallow: no deeper state of its electron was found by a search that began in PBEsol, and a hydrogen-like model with a calculated band mass of 0.34 free-electron masses binds it by roughly 0.034 eV.", "At a charge of +1, it has 8 O at 2.39 to 2.56 Å, where Sr had 8 O at 2.49 to 2.63 Å.", "These energies put the crystal 29 meV per atom above its competing phases of other formulas, which is within the functional's error, so it is taken as level with them, which narrows the chemical potentials' range or fixes them.", "The 4f electrons of Nd are held in the core, so any band edge, level or trapping that they would bring is left out. At a charge of −1 the extra electrons spread widely from each of the search's usual starting structures that settled in PBEsol, whose conduction band lies too low. So four distorted starting structures were relaxed again at a k-point where that band lies 0.61 eV higher. The lowest structure that kept those electrons localised was relaxed in r²SCAN at the usual k-point, and kept them there too.", "With the Fermi level at the valence-band top, the formation energy is 6.61 eV at a charge of −1. By these runs that charge is never stable, and in a larger cell the defect may not keep it.", "O₂ is taken as no richer than at 1000 K and 1 bar, and all else is at 0 K. With the Fermi level less than 2.74 eV above the valence-band top its energy is below zero, so it would form until it had pushed the Fermi level back.", "Only the nearest neighbours are listed, so longer bonds may be left out. HSE06 often makes so wide a gap too narrow, by a few tenths of an eV or, in the widest, by over 2 eV, so levels may lie further from one edge or both than is given, and one just inside the true gap may be missed. The edges' error also passes into the formation energies of charged states, and of those with a shallow or localised carrier.", "The remaining notes are on the crystal's structure and ground state.", "The crystal lies 68 meV per atom above another structure of this formula, a measured one (COD 9014162) in space group Pnma."]}, "run_times": {"this_property": ["Our DFT code, r²SCAN single point (10 atoms, 80 k-points): 4 s on 4 vCPUs (AMD EPYC).", "Our DFT code, HSE06 single point with band energies (10 atoms, 48 k-points, bands at 1 k-point): 31 s on 16 vCPUs (Intel Xeon).", "Our DFT code, r²SCAN single point with band energies (10 atoms, 144 k-points, bands at 4 k-points): 9 s on 4 vCPUs (Intel Xeon).", "Our DFT code, r²SCAN DFPT Γ-point phonons, permittivity and Born charges with their ground state (10 atoms, 80 k-points, further k-points of its own for the field's response): 31 s on 16 vCPUs (Intel Xeon).", "pydefect, finite-size charge corrections, 17 runs: 1 to 3 s each on 4 vCPUs (AMD EPYC), summing to 26 s.", "Its runs, timed or not, include those on the perfect crystal, and any on an element, but not those behind its hull of competing phases."]}}